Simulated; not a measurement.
{"formula": "Ti4Co5Al", "space_group": "P4/mmm", "property": "magnetocrystalline anisotropy and orbital moments", "method": {"name": "r²SCAN with spin–orbit coupling, in the projected form, by second variation, summed by tetrahedra", "program": "dft", "known_error": "On 20 ferromagnetic metals in our tests, given their measured structures and orders, it had the measured easy direction for 16 and the anisotropy constant within a factor of two for 10, but another order can reverse its sign. r²SCAN has no unique form for spins that can tilt. On 60 random magnets with small cells, in the DFT code but with smearing, older PAW data and coarser k-meshes, the spin–orbit part in its multicollinear form, which we trust less, differed from the projected form's by a median of 21%, and had the other sign for 6. In the projected form, second variation came within 10% of self-consistent runs for 56 of the 58 of those that had both."}, "notes": ["The anisotropy is for 0 K, and includes the dipolar energy. We haven't tested the orbital moments against measurements.", "An element's sites are numbered as they come in the structure.", "The remaining notes are on the crystal's structure and ground state.", "r²SCAN puts the magnetic metals Cr, Fe and Co too low in energy beside many of their compounds, so one that has been made can seem unstable, most of all where that element is among its competing phases.", "r²SCAN can give a metal moments that are too large, or that the real one lacks, and can choose the wrong order."], "caution": "Some of these results are doubtful; see the notes after them.", "structure": {"cell": {"a": 2.963, "c": 14.775}, "sites": [["Ti", "2g", 0, 0, 0.1022], ["Ti", "2g", 0, 0, 0.3066], ["Co", "1c", 0.5, 0.5, 0], ["Co", "2h", 0.5, 0.5, 0.2033], ["Co", "2h", 0.5, 0.5, 0.4019], ["Al", "1b", 0, 0, 0.5]], "relaxed_in": "r²SCAN", "starting_structure": "a calculated one from the Alexandria database"}, "values": {"anisotropy_constant_MJ_per_m3": -0.006, "anisotropy_energy_meV_per_magnetic_atom": -0.001, "easy_plane_at_right_angles_to": "c", "direction_is_clear_of_the_k_point_error": false, "spin_magnetisation_T": 0.35, "orbital_moments_μB": {"spins along c": {"Ti1": -0.012, "Ti2": -0.01, "Co1": 0.042, "Co2": 0.041, "Co3": 0.032}, "spins along a": {"Ti1": -0.012, "Ti2": -0.01, "Co1": 0.042, "Co2": 0.041, "Co3": 0.027}}}, "ground_state": {"method": "r²SCAN", "program": "dft", "energy_above_hull_meV_per_atom": 43, "magnetic_order": "ferromagnetic"}, "notes_on_the_results": {"notes": ["Spin–orbit coupling is added to the collinear state by second variation. In r²SCAN the spin moments within atomic spheres are Ti1 −0.29, Ti2 −0.27, Co1 1.40, Co2 1.39, Co3 1.03, Al −0.05 μB.", "The spins come out lying in the plane at right angles to c. Along c they cost 0.0010 meV per magnetic atom more, so K = −0.0060 MJ/m³, to within about 0.0095 from the k-points and how they are summed. K is too near its error, so which direction is easier isn't settled.", "In meV per magnetic atom, the energy along a less that along c is made of −0.0001 from spin–orbit coupling in second variation with smearing, −0.0005 from removing the smearing and −0.0004 from the dipolar fields between the atoms (without a sample's shape). Half the change in each element's spin–orbit energy is Ti −0.0014, Co +0.0014, Al +0.0002. That splits what two elements cause together equally between them, and would add up to the first part if second order were exact. The shares leave out what removing the smearing adds, so they are at best a rough guide to which element causes the anisotropy.", "Orbital moments are means over a site's atoms, projected on orthogonalised (Löwdin) atomic orbitals, in second variation, and positive where parallel to the atom's spin.", "The anisotropy field 2|K|/M would be 0.043 T, but no field, magnetic hardness or energy product is given as a value, since K's sign isn't settled.", "The elements' parts nearly cancel, so second variation may be far off a self-consistent result.", "The dipolar part is summed over the spin density of the run without spin–orbit coupling. It leaves out each atom's field on itself, taking an atom to be all the points that lie nearest to it.", "In its projected form, r²SCAN sees the spin density only along the direction that is being tested, so a tilt of the spins away from that direction has no exchange field.", "By the DFT code's own check, second variation's spin–orbit part may be off even in sign, through terms of higher order in the coupling or too coarse a k-mesh.", "The finest k-mesh has 4,056 points. The directions' energies are summed on it by tetrahedra, which have no smearing but converge more slowly with the k-mesh. The density, the spin and orbital moments and the elements' shares have a Gaussian smearing of 0.1 eV. The PAW data and the cutoff, of 561 eV, are the defaults of the DFT code."]}, "run_times": {"this_property": ["r²SCAN single point (10 atoms, 507 k-points, spin-polarised): 58 s on 4 vCPUs (Intel Xeon).", "NumPy and SciPy, dipolar sum over the spin density: 8 s on 4 vCPUs (Intel Xeon).", "r²SCAN single point with force-theorem magnetic anisotropy, continued from the converged state (10 atoms, 507 k-points, 4,056-point k-mesh for the non-self-consistent bands, spin-polarised): 12 min on 4 vCPUs (Intel Xeon).", "Together these used 51 vCPU-minutes."]}}